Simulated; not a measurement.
{"formula": "ScTiCo2", "space_group": "P4/mmm", "property": "magnetocrystalline anisotropy and orbital moments", "method": {"name": "r²SCAN with spin–orbit coupling, in the projected form, by second variation, summed by tetrahedra, without the spins' canting", "program": "dft", "known_error": "On 20 ferromagnetic metals in our tests, given their measured structures and orders, it had the measured easy direction for 16 and the anisotropy constant within a factor of two for 10, but another order can reverse its sign. r²SCAN has no unique form for spins that can tilt. On 60 random magnets with small cells, in the DFT code but with smearing, older PAW data and coarser k-meshes, the spin–orbit part in its multicollinear form, which we trust less, differed from the projected form's by a median of 21%, and had the other sign for 6."}, "notes": ["The anisotropy is for 0 K, and includes the dipolar energy. We haven't tested the orbital moments against measurements.", "The remaining notes are on the crystal's structure and ground state.", "r²SCAN puts the magnetic metals Cr, Fe and Co too low in energy beside many of their compounds, so one that has been made can seem unstable, most of all where that element is among its competing phases.", "r²SCAN can give a metal moments that are too large, or that the real one lacks, and can choose the wrong order."], "caution": "Some of these results are doubtful; see the notes after them.", "values": {"anisotropy_constant_MJ_per_m3": 0.003, "anisotropy_energy_meV_per_magnetic_atom": 0.0005, "easy_axis": "c", "direction_is_clear_of_the_k_point_error": false, "spin_magnetisation_T": 0.22, "orbital_moments_μB": {"spins along c": {"Sc": -0.009, "Ti": -0.016, "Co": 0.044}, "spins along a": {"Sc": -0.008, "Ti": -0.017, "Co": 0.044}}}, "structure": {"cell": {"a": 4.335, "c": 3.052}, "sites": [["Sc", "1a", 0, 0, 0], ["Ti", "1c", 0.5, 0.5, 0], ["Co", "2e", 0, 0.5, 0.5]], "relaxed_in": "r²SCAN", "starting_structure": "a calculated one from the Alexandria database"}, "ground_state": {"method": "r²SCAN", "program": "dft", "energy_above_hull_meV_per_atom": 33, "magnetic_order": "ferrimagnetic"}, "notes_on_the_results": {"notes": ["Spin–orbit coupling is added to the collinear state by second variation. In r²SCAN the spin moments within atomic spheres are Sc −0.27, Ti −0.54, Co 1.31 μB. The magnetic atoms are taken to be those of Co.", "The easy axis comes out as c. Spins at right angles to it, along a, cost 0.0005 meV per magnetic atom more, so K = 0.0030 MJ/m³, to within about 0.0037 from the k-points and how they are summed. K is too near its error, so which direction is easier isn't settled.", "In meV per magnetic atom, the energy along a less that along c is made of +0.0006 from spin–orbit coupling in second variation with smearing, +0.0001 from removing the smearing and −0.0001 from the dipolar fields between the atoms (without a sample's shape). Half the change in each element's spin–orbit energy is Sc −0.0005, Ti +0.0014, Co −0.0003. That splits what two elements cause together equally between them, and would add up to the first part if second order were exact.", "Orbital moments are means over a site's atoms, projected on orthogonalised (Löwdin) atomic orbitals, in second variation, and positive where parallel to the atom's spin.", "The anisotropy field 2|K|/M would be 0.0347 T and the hardness 0.28, but no field, magnetic hardness or energy product is given as a value, since K's sign isn't settled.", "The dipolar part is summed over the spin density of the run without spin–orbit coupling. It leaves out each atom's field on itself, taking an atom to be all the points that lie nearest to it. With touching spheres as the atoms, it would be −0.0003 meV per magnetic atom, in place of −0.0001.", "In its projected form, r²SCAN sees the spin density only along the direction that is being tested, so a tilt of the spins away from that direction has no exchange field. Symmetry lets the spins cant when they lie along some of these directions. The projected form leaves out the energy of that canting, which can exceed the whole anisotropy, and reverse its sign.", "The finest k-mesh has 5,488 points. The directions' energies are summed on it by tetrahedra, which have no smearing but converge more slowly with the k-mesh. The density, the spin and orbital moments and the elements' shares have a Gaussian smearing of 0.1 eV. The PAW data and the cutoff, of 561 eV, are the defaults of the DFT code.", "The remaining notes are on the crystal's structure and ground state.", "The crystal lies 33 meV per atom above another structure of this formula, one from OQMD in space group P4/mmm too but with its atoms arranged differently."]}, "run_times": {"this_property": ["r²SCAN single point (4 atoms, 686 k-points, spin-polarised): 13 s on 4 vCPUs (Intel Xeon).", "NumPy and SciPy, dipolar sum over the spin density: 2 s on 4 vCPUs (Intel Xeon).", "r²SCAN single point with force-theorem magnetic anisotropy, continued from the converged state (4 atoms, 686 k-points, 5,488-point k-mesh for the non-self-consistent bands, spin-polarised): 76 s on 4 vCPUs (Intel Xeon).", "Together these used 6.1 vCPU-minutes."]}}